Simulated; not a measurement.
{"formula": "Ni3IrB2", "space_group": "C2/m", "property": "orbital make-up of the electronic states", "method": {"name": "r²SCAN, with Löwdin's projections of the states", "program": "our DFT code", "known_error": "In our tests on 61 crystals, our DFT code and VASP agreed within 0.05 eV on a centre and 1 point on a share nine times in ten, but another choice of orbitals often changes a share by 10 to 60% of itself, and typically moves a centre by 0.1 eV, or by 0.3 for an early metal's d and 0.7 for a metal's p."}, "notes": ["Our DFT code projects the states on free atoms' orbitals, made orthogonal by Löwdin's method, and our own script averages over energy, so counts and shares are approximate.", "A shell's centre is the mean energy of the middle 80% of its filled states, over all its element's atoms, and its marks are the means around their 10% and 90% points. Its count includes its share of the bonds, so a formally empty shell has one too.", "Energies are from the Fermi level, and states are counted down to −12 eV, or −17 for B 2p. A shell may have gaps between its marks, so its centre is a mean and needn't be a level. Weight in a distant band can pull a mark far out, and the centre too.", "Densities of states are of both spins, and are converged to about 5%, except beside narrow peaks and in dips. Those at the Fermi level are averaged over about 0.1 eV, so beside a steep edge they take in its tail.", "The rest of the states lies in shells that aren't named, such as most elements' outer s, or in no orbital, as between the atoms. Most metals' empty p shells aren't projected on, so their neighbours' counts and shares take in part of that weight.", "These states are calculated without spin–orbit coupling, which would split Ir 5d."], "caution": "The crystal's structure or ground state is in some doubt; see the notes after the results.", "values": {"filled_shells": {"Ni 3d": {"electrons_per_atom": 8.8, "centre_eV": -2.31, "lower_mark_eV": -4.6, "upper_mark_eV": -0.9}, "Ir 5d": {"electrons_per_atom": 7.9, "centre_eV": -3.87, "lower_mark_eV": -7.1, "upper_mark_eV": -1.0}, "B 2p": {"electrons_per_atom": 2.6, "centre_eV": -4.91, "lower_mark_eV": -7.2, "upper_mark_eV": -2.2}}, "states_at_the_fermi_level_per_eV_per_atom": 0.4, "mean_states_per_eV_per_atom_in_ranges_from_the_fermi_level": {"−1.5 to 0 eV": 1.17, "−0.3 to 0 eV": 0.48, "0 to 0.3 eV": 0.33, "0 to 1.5 eV": 0.34}, "shares_at_the_fermi_level_percent": {"Ni 3d": 61, "Ir 5d": 19, "B 2p": 8, "the rest": 12}, "states_at_the_fermi_level_per_eV_per_atom_of_its_element": {"Ni 3d": 0.49, "Ir 5d": 0.46, "B 2p": 0.096}}, "structure": {"cell": {"a": 11.849, "b": 3.04, "c": 7.261, "beta": 112.28}, "sites": [["Ni", "4i", 0.0777, 0, 0.1969], ["Ni", "4i", 0.2087, 0, 0.577], ["Ni", "4i", 0.2959, 0, 0.9189], ["Ir", "4i", 0.4252, 0, 0.2982], ["B", "4i", 0.1116, 0, 0.9232], ["B", "4i", 0.3862, 0, 0.5834]], "relaxed_in": "r²SCAN", "starting_structure": "a calculated one from the Alexandria database"}, "ground_state": {"method": "r²SCAN", "program": "our DFT code", "energy_above_hull_meV_per_atom": 48, "magnetic_order": "none"}, "notes_on_the_results": {"notes": ["Within 1.5 eV of the Fermi level the density of states, per eV and atom and averaged over about 0.1 eV, is highest (2.48) at −1.30 eV. It stays above half of that from −2.08 to −0.98 eV, which reaches beyond those 1.5 eV. Within 1.5 eV of the Fermi level it is lowest (0.30) at +0.70 eV.", "The remaining notes are on the crystal's structure and ground state.", "Started from a learned potential's guess instead, DFT relaxes the crystal into another form, with space group C2/m and 10.15 Å³ per atom, which is 9 meV per atom lower, and which the energy above the hull doesn't count."]}, "run_times": {"this_property": ["Our DFT code, r²SCAN single point with density of states (12 atoms, 864 k-points, 4,840-point k-mesh for the density of states): 50 s on 16 vCPUs (AMD EPYC)."]}}